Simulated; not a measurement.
{"formula": "LaRh6SiAs3", "space_group": "P-6m2", "property": "Bader charges", "method": {"name": "r²SCAN, with Bader's analysis of the density", "program": "our DFT code", "known_error": "In our tests on over 100 crystals, our DFT code's and VASP's mean charges of an element differed by 0.01 e in the median, and by about 0.3 e at most, in perchlorates, where our DFT code's match a calculation with all the electrons."}, "notes": ["Sites are numbered by element in the order of the structure's list, and are given only where an element's atoms differ by 0.05 e or more.", "A Bader charge is not an oxidation state: in a salt it's usually smaller, and in an alloy it also counts how the atoms share the space.", "Our own script averages the atoms' charges, and gives any maximum of the density on a bond between two like atoms of a non-metal or metalloid to those atoms.", "Electrons between the atoms, as in an electride, count as an atom's unless the density has a maximum there."], "values": {"mean_charges_e": {"La": 1.58, "Rh": -0.32, "Si": 0.83, "As": -0.16}, "charges_of_unlike_sites_e": {"Rh1": -0.23, "Rh2": -0.41}, "mean_basin_volumes_Å3": {"La": 19.2, "Rh": 16.0, "Si": 9.9, "As": 15.5}}, "structure": {"cell": {"a": 7.165, "c": 3.853}, "sites": [["La", "1a", 0, 0, 0], ["Rh", "3j", 0.5313, 0.4687, 0], ["Rh", "3k", 0.2036, 0.7964, 0.5], ["Si", "1c", "1/3", "2/3", 0], ["As", "3k", 0.8069, 0.1931, 0.5]], "relaxed_in": "r²SCAN", "starting_structure": "a calculated one from the Open Quantum Materials Database"}, "ground_state": {"method": "r²SCAN", "program": "our DFT code", "energy_above_hull_meV_per_atom": 0, "magnetic_order": "none"}, "run_times": {"this_property": ["Our DFT code, r²SCAN single point with Bader charges (11 atoms, 637 k-points): 55 s on 4 vCPUs (AMD EPYC)."]}}